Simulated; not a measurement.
{"title": "The residual resistivity of W (bcc) with O between the sites, 3.0 for each 100 of all its sites", "composition, at.%": {"W": 97.1, "O": 2.9}, "the perfect crystal": "W (bcc), Im-3m (229)", "series": ["The residual resistivity of W (bcc) with O between the sites", "The residual resistivity of W (bcc) with defects, about 3 for each 100 of all the crystal's sites", "The residual resistivity of conductors with O between the sites, about 3 for each 100 of all the crystal's sites"], "method": "The Kubo–Greenwood formula, summed by our own script on the levels and velocities of plane-wave PAW DFT in VASP 6.6.1, in r²SCAN, PBEsol and LDA, all on structures that PBEsol relaxed at 520 eV on 2×2×2 k-points. Each method has one self-consistent run on each cell, on 8 other inequivalent k-points, at 400 eV, with a Gaussian smearing of 0.1 eV and the PBE PAW datasets O and W. The runs have no spin, and no moments were tried. A periodic cell conducts perfectly by itself, so each one's conductivity, as a mean over directions, was summed with an added scattering rate η of 0.1 to 0.5 eV (a Lorentzian's half width), and fitted to 1/(ρ + aη) + cη. The result is the cells' mean ρ, and the extrapolation is our own. The atoms are at rest, so it leaves out phonons, as well as grain boundaries, surfaces, spin–orbit coupling and localisation beyond the cell.", "structures found by": "Three supercells of different shapes each had 200 W sites. In each, 6 O atoms were put at random, but at least 2.45 Å apart, on images of one place. That place is the lowest that the learned potential PET-MAD found for a lone one, by relaxing it from 3 holes and points between neighbours. Each cell was shaken and relaxed on PET-MAD, and PBEsol then relaxed its atoms and its cell. The disorder is frozen in, and wasn't annealed. We didn't calculate whether the crystal would hold so much, or would hold it in this form, so a real film may instead have other defects, clusters or a second phase.", "our tests": "We compared about 680 of our results with about 3 defects for each 100 sites, in PBEsol, with the dilute limit by another method and program, which they needn't match exactly. In hosts with ample carriers, about 530 defects with no spin gave a median of 0.99 times that limit, with four fifths between 0.78 and 1.22 times, and all between 0.3 and 2.5. Another 70 weak scatterers, whose limit is under 5 µΩ·cm, gave 0.8 to 2.3 times, and 34 that were run with spin 0.2 to 1.9. In semimetals and other hosts with few carriers, 46 gave 0.1 to 3.3 times. That leaves out the cases that we call unresolved and ten whose guests lay in another place, and no larger amount was compared. The functionals share these errors, so their spread is no bound on them.", "lab check": "This method narrowly passed its lab check on crystals. r²SCAN (or PBEsol, for three with moments) was off by a factor of 1.32 on average, where our limit for passing is 1.35, against the measured residual resistivities of 21 crystals with 2 to 26% of vacancies or solutes. It gave 0.6 to 1.3 times the measured value, but 3.5 times for one nitride whose perfect crystal is unstable. It put in the right order all ten pairs that differ only in amount, and whose measured values differ by over 20%. None had interstitials or exchanged atoms, and none was of NiAl, TiN, Ru, Mo, Rh or Ir.", "doubts": ["Spin–orbit coupling, which these values lack, raised the resistivity of a lone defect of their sort by 22% in our other runs."], "results": {"r²SCAN": {"the residual resistivity, in µΩ·cm": 24.1, "the same from each cell alone, µΩ·cm": [25.2, 24.5, 22.7], "the same from η of 0.2 to 0.6 eV, µΩ·cm": 26.0, "the same for the perfect crystal, which should give zero, µΩ·cm": 0.1, "states at the Fermi level, per eV and atom": 0.42, "the perfect crystal's states there": 0.4}, "PBEsol": {"the residual resistivity, in µΩ·cm": 22.7, "the same from each cell alone, µΩ·cm": [23.7, 22.9, 21.5], "the same from η of 0.2 to 0.6 eV, µΩ·cm": 24.4, "the same for the perfect crystal, which should give zero, µΩ·cm": 0.1, "states at the Fermi level, per eV and atom": 0.47, "the perfect crystal's states there": 0.44}, "LDA": {"the residual resistivity, in µΩ·cm": 21.7, "the same from each cell alone, µΩ·cm": [23.2, 21.5, 20.5], "the same from η of 0.2 to 0.6 eV, µΩ·cm": 23.3, "the same for the perfect crystal, which should give zero, µΩ·cm": 0.1, "states at the Fermi level, per eV and atom": 0.48, "the perfect crystal's states there": 0.45}}, "the methods' range, as % of their mean": 11, "the resistivity over the number of defects for each 100 of all the sites, µΩ·cm": {"r²SCAN": 8.0, "PBEsol": 7.6, "LDA": 7.2}, "each element's rough share of the states at the Fermi level within the atoms' spheres, in r²SCAN, %": {"W": 99, "O": 1}, "the relaxed cells, in PBEsol": {"density, g/cm³": 19.4, "the perfect crystal's density, g/cm³": 19.7, "swelling over the perfect crystal with as many sites, % by volume (unsure by 0.5 points or more)": 1.8, "a guest's mean number of host atoms within 1.25 times its distance from the second nearest": {"W": 4.1}, "the largest principal strain of any cell against the perfect crystal, at equal volumes, % (unsure by up to 2 points)": 0.4, "rms move of the atoms from their sites, Å": 0.08, "shortest and typical distance from an atom of the first element to the nearest of the second, Å": {"O–O": [2.39, 4.3], "O–W": [1.93, 1.95], "W–W": [2.54, 2.69]}}, "the first cell": {"vectors, Å": [[-3.156, -6.303, -12.701], [3.151, -12.608, 6.352], [-14.217, -1.582, 4.77]], "atoms, Å": [["O", -10.44, -7.9, 6.34], ["O", -7.9, -13.43, -6.36], ["O", -2.68, -15.73, 1.6], ["O", -11.62, -11.0, 3.18], ["O", -12.64, -16.52, -1.56], ["O", -6.19, -12.21, 4.77], ["W", -9.45, -18.95, -3.08], ["W", -7.88, -17.35, -4.73], ["W", -6.28, -15.79, -6.34], ["W", -6.32, -18.93, -3.15], ["W", -4.74, -17.35, -4.76], ["W", -3.19, -15.76, -6.35], ["W", -1.61, -14.18, -7.9], ["W", -1.61, -17.36, -4.74], ["W", -14.29, -14.15, -4.55], ["W", -12.62, -12.48, -6.35], ["W", -14.4, -17.41, -1.55], ["W", -12.63, -15.71, -3.34], ["W", -10.99, -14.16, -4.74], ["W", -9.64, -12.53, -6.36], ["W", -7.89, -10.99, -7.96], ["W", -6.31, -9.45, -9.52], ["W", -4.74, -7.89, -11.11], ["W", -12.64, -18.96, 0.04], ["W", -10.89, -17.4, -1.54], ["W", -9.47, -15.78, -3.12], ["W", -7.88, -14.24, -4.57], ["W", -6.15, -12.54, -6.35], ["W", -4.71, -11.0, -7.95], ["W", -3.16, -9.44, -9.53], ["W", -7.86, -17.36, -1.56], ["W", -6.3, -15.78, -3.15], ["W", -4.73, -14.18, -4.76], ["W", -3.14, -12.59, -6.34], ["W", -1.61, -11.0, -7.9], ["W", -4.74, -17.36, -1.62], ["W", -3.16, -15.76, -3.24], ["W", -1.58, -14.17, -4.75], ["W", -0.01, -15.76, -3.17], ["W", -15.8, -9.45, -6.34], ["W", -14.22, -7.9, -7.91], ["W", -14.23, -11.02, -4.75], ["W", -12.64, -9.43, -6.33], ["W", -11.04, -7.89, -7.91], ["W", -14.24, -14.13, -1.52], ["W", -12.64, -12.59, -3.16], ["W", -11.07, -10.98, -4.75], ["W", -9.47, -9.44, -6.34], ["W", -7.88, -7.88, -7.93], ["W", -6.31, -6.32, -9.52], ["W", -12.63, -15.7, 0.22], ["W", -11.03, -14.13, -1.57], ["W", -9.47, -12.59, -3.17], ["W", -7.89, -10.98, -4.75], ["W", -6.31, -9.44, -6.35], ["W", -4.73, -7.87, -7.94], ["W", -3.15, -6.31, -9.52], ["W", -11.05, -17.34, 1.62], ["W", -9.47, -15.77, 0.02], ["W", -7.88, -14.2, -1.56], ["W", -6.3, -12.58, -3.19], ["W", -4.71, -11.0, -4.76], ["W", -3.15, -9.43, -6.35], ["W", -15.8, -9.45, -3.17], ["W", -7.9, -17.33, 1.61], ["W", -6.31, -15.77, -0.01], ["W", -4.75, -14.17, -1.63], ["W", -3.15, -12.59, -3.18], ["W", -1.58, -11.01, -4.76], ["W", -3.2, -15.77, -0.27], ["W", -1.57, -14.17, -1.6], ["W", -0.02, -12.59, -3.14], ["W", 0.03, -15.75, -0.02], ["W", -14.22, -7.88, -4.74], ["W", -12.6, -6.32, -6.3], ["W", -14.22, -11.01, -1.59], ["W", -12.64, -9.44, -3.17], ["W", -11.04, -7.88, -4.75], ["W", -9.46, -6.31, -6.33], ["W", -12.64, -12.6, 0.0], ["W", -11.05, -11.01, -1.64], ["W", -9.47, -9.44, -3.18], ["W", -7.88, -7.88, -4.77], ["W", -6.32, -6.3, -6.35], ["W", -4.72, -4.74, -7.95], ["W", -12.63, -15.76, 3.23], ["W", -11.03, -14.16, 1.63], ["W", -9.45, -12.61, -0.05], ["W", -7.88, -11.02, -1.61], ["W", -6.31, -9.44, -3.19], ["W", -4.73, -7.87, -4.76], ["W", -3.14, -6.3, -6.36], ["W", -9.47, -15.77, 3.2], ["W", -7.91, -14.21, 1.56], ["W", -6.31, -12.61, -0.08], ["W", -4.73, -11.02, -1.61], ["W", -3.16, -9.43, -3.17], ["W", -1.58, -7.86, -4.77], ["W", -6.32, -15.76, 3.18], ["W", -4.76, -14.18, 1.55], ["W", -3.16, -12.6, -0.03], ["W", -1.59, -11.01, -1.59], ["W", -0.05, -9.45, -3.21], ["W", -1.52, -14.09, 1.6], ["W", 0.0, -12.6, 0.01], ["W", 1.59, -14.18, 1.6], ["W", -15.79, -6.3, -3.16], ["W", -14.22, -7.87, -1.59], ["W", -12.63, -6.3, -3.16], ["W", -12.64, -9.44, -0.01], ["W", -11.05, -7.87, -1.61], ["W", -9.47, -6.29, -3.18], ["W", -7.94, -4.76, -4.75], ["W", -12.69, -12.69, 3.2], ["W", -10.99, -11.01, 1.34], ["W", -9.45, -9.43, -0.06], ["W", -7.89, -7.87, -1.6], ["W", -6.32, -6.29, -3.17], ["W", -4.69, -4.8, -4.77], ["W", -11.06, -14.18, 4.79], ["W", -9.4, -12.64, 3.17], ["W", -7.9, -11.03, 1.53], ["W", -6.31, -9.45, -0.03], ["W", -4.74, -7.87, -1.6], ["W", -3.15, -6.3, -3.18], ["W", -1.58, -4.71, -4.77], ["W", -9.49, -15.77, 6.36], ["W", -7.94, -14.24, 4.77], ["W", -6.3, -12.66, 2.88], ["W", -4.71, -11.02, 1.55], ["W", -3.15, -9.45, -0.02], ["W", -1.6, -7.87, -1.59], ["W", -4.75, -14.2, 4.81], ["W", -3.15, -12.61, 3.17], ["W", -1.57, -11.02, 1.58], ["W", -0.03, -9.45, 0.03], ["W", -1.57, -14.17, 4.79], ["W", 0.0, -12.6, 3.19], ["W", 1.58, -11.04, 1.61], ["W", -14.21, -4.72, -1.58], ["W", -14.25, -7.85, 1.57], ["W", -12.64, -6.3, 0.0], ["W", -11.05, -4.74, -1.58], ["W", -12.74, -9.36, 3.14], ["W", -11.06, -7.88, 1.52], ["W", -9.48, -6.31, 0.0], ["W", -7.93, -4.74, -1.53], ["W", -6.38, -3.14, -2.89], ["W", -11.01, -11.04, 5.03], ["W", -9.41, -9.43, 3.15], ["W", -7.89, -7.88, 1.57], ["W", -6.32, -6.3, 0.0], ["W", -4.74, -4.73, -1.57], ["W", -3.13, -3.14, -3.14], ["W", -11.06, -14.19, 7.97], ["W", -9.45, -12.65, 6.41], ["W", -7.92, -11.05, 4.74], ["W", -6.31, -9.46, 3.1], ["W", -4.73, -7.87, 1.54], ["W", -3.16, -6.3, 0.0], ["W", -1.59, -4.71, -1.59], ["W", -7.91, -14.23, 8.01], ["W", -6.32, -12.68, 6.65], ["W", -4.63, -10.95, 4.76], ["W", -3.12, -9.46, 3.13], ["W", -1.59, -7.86, 1.58], ["W", -0.03, -6.27, 0.0], ["W", -3.16, -12.62, 6.38], ["W", -1.57, -11.03, 4.77], ["W", -0.01, -9.45, 3.18], ["W", -0.02, -12.61, 6.36], ["W", 1.55, -11.05, 4.77], ["W", -14.23, -4.72, 1.59], ["W", -12.67, -6.28, 3.14], ["W", -11.07, -4.74, 1.59], ["W", -9.49, -3.16, 0.03], ["W", -12.7, -9.47, 6.37], ["W", -11.11, -7.88, 4.52], ["W", -9.48, -6.29, 3.16], ["W", -7.9, -4.73, 1.6], ["W", -6.33, -3.15, 0.07], ["W", -11.08, -11.04, 8.02], ["W", -9.36, -9.57, 6.36], ["W", -7.85, -7.89, 4.72], ["W", -6.32, -6.3, 3.16], ["W", -4.74, -4.73, 1.59], ["W", -3.16, -3.15, 0.02], ["W", -1.58, -1.57, -1.58], ["W", -9.49, -12.66, 9.55], ["W", -7.87, -11.07, 8.0], ["W", -6.31, -9.49, 6.38], ["W", -4.73, -7.92, 4.56], ["W", -3.15, -6.29, 3.16], ["W", -1.6, -4.72, 1.59], ["W", -0.01, -3.15, 0.0], ["W", -1.58, -7.88, 4.76], ["W", -0.01, -6.29, 3.18], ["W", -12.65, -3.17, 3.2], ["W", -12.7, -6.27, 6.36], ["W", -11.08, -4.73, 4.76], ["W", -9.48, -3.17, 3.2], ["W", -7.88, -1.61, 1.64], ["W", -7.91, -4.7, 4.75], ["W", -6.3, -3.16, 3.2], ["W", -4.73, -1.58, 1.6], ["W", -3.17, -6.32, -12.69]]}, "run_times": ["relaxations with the learned potential PET-MAD, and not DFT, 5 runs (55 to 206 atoms): 19 to 879 s each on 4 vCPUs (AMD EPYC, Intel Xeon).", "PBEsol relaxation, in VASP, 4 runs (200 to 206 atoms): 1,546 to 8,554 s each on 32 vCPUs (AMD EPYC).", "r²SCAN single point with optical matrix elements, in VASP, 6 runs (200 to 206 atoms): 1,446 to 3,685 s each on 32 vCPUs (AMD EPYC).", "PBEsol single point with optical matrix elements, in VASP, 6 runs (200 to 206 atoms): 1,070 to 2,485 s each on 32 vCPUs (AMD EPYC, Intel Xeon).", "LDA single point with optical matrix elements, in VASP, 6 runs (200 to 206 atoms): 814 to 3,340 s each on 32 vCPUs (AMD EPYC, Intel Xeon)."]}